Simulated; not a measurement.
{"fragment": "CH3CHCH", "formula": "C3H5", "face": "CoSi₂(110)", "about": "Part of a network of reactions for the thermal atomic layer deposition of CoSi2 on itself. The slab was cut from the crystal at rev-vdW-DF2's lattice (a = 5.349 Å), and is 7.6 Å thick, with its lowest 60% of atoms held and Co and Si outermost. In rev-vdW-DF2 its surface energy is 16% above that of the lowest face that was tried, (111), at chemical potentials midway between those of the film's equilibria with its two neighbouring solids. In rev-vdW-DF2's tests of this slab with Cl, CO and an adatom, a finer k-mesh than the energies' moved an energy of adsorption by up to 0.03 eV (1.8%), a wider cell (where the site was the same) by 0.02 eV (1.3%), and more held layers by 0.03 eV (1.8%), where the percentages are of those energies' mean size.", "method": "Plane-wave PAW DFT. rev-vdW-DF2 made the structures and vibrations, from starts that learned potentials proposed, and r²SCAN+rVV10, optB88-vdW and RPBE are single points on those structures. optB88-vdW is close kin to rev-vdW-DF2, so their agreement shows little, and RPBE has no dispersion, so it binds large fragments too weakly. A star marks what is adsorbed. Each fragment is alone in its cell on a clean face, where a film that grows is crowded and rough. Energies are electronic, with no zero-point energy unless they say so. The slab is Co30Si60, with its lowest 54 atoms held, in a cell of 1.21 nm² by 25 Å, with a dipole correction. Its k-mesh is 2×2 shifted for structures and 3×3 shifted for energies, which are extrapolated from a Gaussian smearing of 0.2 eV. Each energy had a search for lower electronic states. rev-vdW-DF2's also tested for a magnet, and the other methods have spin only where it found one. Free molecules and solids were relaxed in rev-vdW-DF2 too, in cells and meshes of their own, and each method has one cutoff for them and the slab. Atoms count as bonded within 1.22 times the sum of their covalent radii plus 0.1 Å, and hollows of different stacking aren't told apart. Wavenumbers are with the slab held still, so by the reduced mass the stretch of a bond to one of its atoms is too low, by up to about half where that atom is much the lighter.", "search": "The learned potential PET-MAD relaxed 112 starts, which were made by docking it at random sites. It then tried 64 changes to the lowest. Another learned potential relaxed 144 more starts. DFT relaxed 5 of the proposed structures.", "known_errors": ["Against 9 binding energies of H, O and small molecules on Ru, Rh and Ir, derived from measurements, the mean absolute error was 0.33 eV (29% of the mean size) in rev-vdW-DF2, 0.49 (43%) in r²SCAN+rVV10, 0.33 (29%) in optB88-vdW and 0.29 (25%) in RPBE. In rev-vdW-DF2, all of them were too strong. RPBE's error is mostly that of NH₃ and two alkanes, which it binds too weakly or not at all. In rev-vdW-DF2, 7 differences between them of over 0.2 eV (0.61 on average) were 25% off, and 100% had the right sign. So rev-vdW-DF2 missed our pass mark (0.2 eV and 25%, with differences under 50% off and 85% right in sign). Trends between faces are barely tested. No measured case had a halogen, a precursor or a large ligand, or was on Mo or a compound.", "A random 75 early fragments were searched again, about three times as hard and from another seed. In rev-vdW-DF2 that found a state over 0.1 eV lower (3% of a mean formation energy) in 6 of them, by at most 0.8 eV. The larger ones among them had had about 50 to 65 starts on PET-MAD, where later ones have 112."], "formation_energy_eV": {"reaction": "3 CH4(g) → CH3CHCH* + 3.5 H2(g)", "rev-vdW-DF2": 1.91, "r²SCAN+rVV10": 2.09, "optB88-vdW": 1.89, "RPBE": 2.85, "range": "0.96 eV, 44% of their mean size (0.20 eV without RPBE)", "signs": "agree"}, "in_rev-vdW-DF2": {"bonded": "C to 1 Co and 1 Si; C to 1 Co", "bonds_to_the_slab_Å": {"C1–Si(s)": [1.87], "C1–Co(s)": [2.08], "C3–Co(s)": [2.17]}, "own_bonds_Å": {"C1–H2": 1.1, "C1–C3": 1.4, "C3–H4": 1.1, "C3–C5": 1.5, "C5–H6": 1.1, "C5–H7": 1.1, "C5–H8": 1.1}, "bader_charge_e": -0.79, "bader_charges_e": {"C1": -0.83, "H2": 0.04, "C3": -0.09, "H4": 0.03, "C5": 0.03, "H6": 0.01, "H7": 0.02, "H8": 0.01}, "work_function_eV": {"clean": 5.09, "with_it": 4.71}, "d_band_centre_of_the_bonded_atoms_when_clean_eV": -1.17, "largest_move_of_a_slab_atom_Å": 0.22, "wavenumbers_cm-1": "82 116 188 236 288 318 435 645 787 869 926 996 1040 1172 1217 1352 1399 1424 1449 2924 2983 2986 3006 3023", "poses_and_their_eV_above_it_on_the_structures_mesh": [["C to 1 Co and 1 Si; C to 1 Co", 0.0], ["C to 1 Co and 1 Si (×2)", 0.12], ["C to 1 Co and 1 Si; C to 1 Co", 0.21]], "structure_Å": "C1 0.00 0.00 1.46; H2 -1.06 0.24 1.64; C3 0.98 0.64 2.23; H4 1.95 0.14 2.37; C5 0.64 1.67 3.28; H6 -0.28 2.20 3.04; H7 1.45 2.40 3.39; H8 0.52 1.17 4.26; Co(s) 1.01 1.26 0.15; Si(s) 0.45 -1.15 0.06"}, "run_times": ["a search for a fragment's poses with the learned potential PET-MAD (98 atoms): 831 s on 16 vCPUs (AMD EPYC).", "relaxations with a learned potential, and not DFT (98 atoms): 21 s on one shared H100.", "rev-vdW-DF2 relaxation of a slab, 6 runs (90 to 98 atoms): 25 to 272 s each on 16 vCPUs (AMD EPYC, Intel Xeon).", "rev-vdW-DF2 single point on a slab, with a search for lower electronic states, 3 runs (90 to 98 atoms): 59 to 470 s each on 16 vCPUs (AMD EPYC, Intel Xeon).", "r²SCAN+rVV10 single point on a slab, with a search for lower electronic states, 2 runs (90 to 98 atoms): 132 to 247 s each on 16 vCPUs (AMD EPYC).", "optB88-vdW single point on a slab, with a search for lower electronic states, 2 runs (90 to 98 atoms): 154 to 258 s each on 16 vCPUs (Intel Xeon).", "RPBE single point on a slab, with a search for lower electronic states, 2 runs (90 to 98 atoms): 32 to 38 s each on 16 vCPUs (AMD EPYC).", "rev-vdW-DF2 force constants of an adsorbate by finite differences in the DFT code, 2 runs (98 atoms): 770 to 848 s each on 16 vCPUs (AMD EPYC, Intel Xeon)."]}